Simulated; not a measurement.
{"formula": "Hf3Ni2Zn9", "space_group": "Immm", "property": "Bader charges", "method": {"name": "r²SCAN, with Bader's analysis of the density", "program": "our DFT code", "known_error": "In our tests on over 100 crystals, our DFT code's and VASP's mean charges of an element differed by 0.01 e in the median, and by about 0.3 e at most, in perchlorates, where our DFT code's match a calculation with all the electrons."}, "notes": ["Sites are numbered by element in the order of the structure's list, and are given only where an element's atoms differ by 0.05 e or more.", "A Bader charge is not an oxidation state: in a salt it's usually smaller, and in an alloy it also counts how the atoms share the space.", "Our own script averages the atoms' charges, and gives any maximum of the density on a bond between two like atoms of a non-metal or metalloid to those atoms.", "Electrons between the atoms, as in an electride, count as an atom's unless the density has a maximum there.", "The values leave out spin–orbit coupling."], "structure": {"cell": {"a": 4.166, "b": 9.122, "c": 10.994}, "sites": [["Hf", "2a", 0, 0, 0], ["Hf", "4i", 0, 0, 0.2946], ["Ni", "4h", 0, 0.1491, 0.5], ["Zn", "2d", 0.5, 0, 0.5], ["Zn", "8l", 0, 0.2777, 0.1368], ["Zn", "8l", 0, 0.3659, 0.3618]], "relaxed_in": "r²SCAN", "starting_structure": "a calculated one from the Alexandria database"}, "values": {"mean_charges_e": {"Hf": 1.49, "Ni": -0.62, "Zn": -0.36}, "charges_of_unlike_sites_e": {"Hf1": 1.39, "Hf2": 1.55, "Zn1": -0.02, "Zn2": -0.3, "Zn3": -0.5}, "mean_basin_volumes_Å3": {"Hf": 15.0, "Ni": 13.9, "Zn": 15.1}}, "ground_state": {"method": "r²SCAN", "program": "our DFT code", "energy_above_hull_meV_per_atom": 27, "magnetic_order": "none"}, "run_times": {"this_property": ["Our DFT code, r²SCAN single point with Bader charges (14 atoms, 432 k-points): 43 s on 16 vCPUs (Intel Xeon)."]}}